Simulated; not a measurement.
{"series": "A molecule breaks one of a surface atom's bonds (the proton's relay: none; the surface: Si(100)-(2×1), with one NH₂ and one H on each dimer, and every NH₂ on the same side of the row; the site: 1; the bond: to *SiH (a dimer bond); the atom's end groups: (NH₂); the atom's bonds to the solid: 3)", "what_changes": "the etchant", "about": "These values are gathered from the members' own records, and the series may have further members that aren't given here. A pair of members is compared in the methods that have both. The methods disagree on it if two put it in opposite orders, each by more than any stated margin, and it's otherwise too close to tell if one is within that margin. Signs are counted likewise. A percentage is null where the mean size is within the margin. Agreement between methods doesn't show that they're right.", "quantities": [{"quantity": "the barrier from the lowest earlier minimum on the surface to the saddle, in eV"}, {"quantity": "the largest rise on the whole way from the reactants to the products, any desorption included, in eV"}, {"quantity": "the saddle's energy from the gas, in eV"}, {"quantity": "the adsorption energy, in eV", "methods_and_checks": [{"for": ["HBr", "HCl"], "about": "Plane-wave PAW DFT on slabs in VASP 6.6.1, with no zero-point terms. A learned potential proposed the structures, r²SCAN+rVV10 converged them, and any other method is a single point on those. Where 17 saddles from the same search were set against experiments, mostly for small molecules on silicon and metals, r²SCAN+rVV10's energy from the gas was off by 0.38 eV on average (70% of their mean size), and too low in 16. Against seven measured activation energies of eliminations from silanes, halodisilanes and germanes in the gas, r²SCAN+rVV10 with zero-point terms was off by 0.18 eV on average (8%), and missed our mark on the changes between like reactions (0.28 eV off, or about 100% of their mean size). On those molecules ωB97M-V (7%) and CCSD(T) (5%) met our marks. The highest step of one atom's removal didn't predict the measured activation energies of eight whole etches of Si and SiO₂, and missed our mark. Three of those, all by halogens or their atoms, had a stage for which no path to a stable product was found, and the other five were off by 0.8 eV on average (about 80%). These checks, and any counts of repeated searches, are from calculations in our DFT code, another code. The quickest 26 of 28 steps that were searched afresh in both codes had the same sort of outcome, though in one a search found only a part of the path. Their r²SCAN+rVV10 barriers and other energies differed by a mean 0.018 eV (under 2%), and by at most 0.05 eV but for two reaction energies (0.13 and 0.28 eV), whose searches probably found different products. The other 2 weren't compared. RPBE has no dispersion term, so can put a state that dispersion binds, as it does a large adsorbed molecule, far too high. The methods' agreement is therefore also counted without it. A value “on a cluster” is a hybrid's on the slab, corrected to the named method on a cluster that is cut from it, and so isn't independent of that hybrid's."}, {"for": ["HF", "H₂O"], "about": "Plane-wave PAW DFT on slabs in VASP 6.6.1, with no zero-point terms. A learned potential proposed the structures, r²SCAN+rVV10 converged them, and any other method is a single point on those. Where 17 saddles from the same search were set against experiments, mostly for small molecules on silicon and metals, r²SCAN+rVV10's energy from the gas was off by 0.38 eV on average (70% of their mean size), and too low in 16. Against seven measured activation energies of eliminations from silanes, halodisilanes and germanes in the gas, r²SCAN+rVV10 with zero-point terms was off by 0.18 eV on average (8%), and missed our mark on the changes between like reactions (0.28 eV off, or about 100% of their mean size). On those molecules ωB97M-V (7%) and CCSD(T) (5%) met our marks. The highest step of one atom's removal didn't predict the measured activation energies of eight whole etches of Si and SiO₂, and missed our mark. Three of those, all by halogens or their atoms, had a stage for which no path to a stable product was found, and the other five were off by 0.8 eV on average (about 80%). These checks, and any counts of repeated searches, are from calculations in our DFT code, another code. The quickest 26 of 28 steps that were searched afresh in both codes had the same sort of outcome, though in one a search found only a part of the path. Their r²SCAN+rVV10 barriers and other energies differed by a mean 0.018 eV (under 2%), and by at most 0.05 eV but for two reaction energies (0.13 and 0.28 eV), whose searches probably found different products. The other 2 weren't compared. RPBE has no dispersion term, so can put a state that dispersion binds, as it does a large adsorbed molecule, far too high. The methods' agreement is therefore also counted without it."}], "members": [{"member": "HBr", "note": "Its own record lists a doubt. In its adsorbed complex a proton is shared or has passed to a base.", "r²SCAN+rVV10": -1.07, "HSE06-D3(BJ)": -1.13, "rev-vdW-DF2": -1.06, "RPBE": -0.5, "ωB97M-V on a cluster": -1.02}, {"member": "HCl", "note": "Its own record lists a doubt. In its adsorbed complex a proton is shared or has passed to a base.", "r²SCAN+rVV10": -0.94, "HSE06-D3(BJ)": -0.97, "rev-vdW-DF2": -0.95, "RPBE": -0.26, "ωB97M-V on a cluster": -0.88}, {"member": "HF", "r²SCAN+rVV10": -0.8, "HSE06-D3(BJ)": -0.74, "rev-vdW-DF2": -0.77, "RPBE": -0.48}, {"member": "H₂O", "r²SCAN+rVV10": -0.55, "HSE06-D3(BJ)": -0.52, "rev-vdW-DF2": -0.52, "RPBE": -0.22}], "agreement": {"margin": 0.03, "all methods but RPBE and ωB97M-V on a cluster": {"on_each_member's_sign": {"agree": 4, "disagree": 0}, "on_each_pair's_order": {"agree": 6, "disagree": 0}}, "all methods": {"on_each_member's_sign": {"agree": 4, "disagree": 0}, "on_each_pair's_order": {"agree": 4, "disagree": 1, "too_close_to_tell": 1}}, "HSE06-D3(BJ) against r²SCAN+rVV10": {"on_each_member's_sign": {"agree": 4, "disagree": 0}, "on_each_pair's_order": {"agree": 6, "disagree": 0}, "mean_difference": 0.0, "mean_absolute_difference_as_percent_of_the_mean_size": 5.4, "mean_absolute_difference_in_changes_between_members_as_percent_of_their_mean_size": 24.7}, "rev-vdW-DF2 against r²SCAN+rVV10": {"on_each_member's_sign": {"agree": 4, "disagree": 0}, "on_each_pair's_order": {"agree": 6, "disagree": 0}, "mean_difference": 0.015, "mean_absolute_difference_as_percent_of_the_mean_size": 2.4, "mean_absolute_difference_in_changes_between_members_as_percent_of_their_mean_size": 8.2}, "RPBE against r²SCAN+rVV10": {"on_each_member's_sign": {"agree": 4, "disagree": 0}, "on_each_pair's_order": {"agree": 4, "disagree": 1, "too_close_to_tell": 1}, "mean_difference": 0.475, "mean_absolute_difference_as_percent_of_the_mean_size": 56.5, "mean_absolute_difference_in_changes_between_members_as_percent_of_their_mean_size": 77.6}, "ωB97M-V on a cluster against r²SCAN+rVV10": {"on_each_member's_sign": {"agree": 2, "disagree": 0}, "on_each_pair's_order": {"agree": 1, "disagree": 0}, "mean_difference": 0.055, "mean_absolute_difference_as_percent_of_the_mean_size": 5.5, "mean_absolute_difference_in_changes_between_members_as_percent_of_their_mean_size": 7.7}}}, {"quantity": "the reaction energy, in eV", "methods_and_checks": [{"for": ["HBr", "HCl"], "about": "Plane-wave PAW DFT on slabs in VASP 6.6.1, with no zero-point terms. A learned potential proposed the structures, r²SCAN+rVV10 converged them, and any other method is a single point on those. Where 17 saddles from the same search were set against experiments, mostly for small molecules on silicon and metals, r²SCAN+rVV10's energy from the gas was off by 0.38 eV on average (70% of their mean size), and too low in 16. Against seven measured activation energies of eliminations from silanes, halodisilanes and germanes in the gas, r²SCAN+rVV10 with zero-point terms was off by 0.18 eV on average (8%), and missed our mark on the changes between like reactions (0.28 eV off, or about 100% of their mean size). On those molecules ωB97M-V (7%) and CCSD(T) (5%) met our marks. The highest step of one atom's removal didn't predict the measured activation energies of eight whole etches of Si and SiO₂, and missed our mark. Three of those, all by halogens or their atoms, had a stage for which no path to a stable product was found, and the other five were off by 0.8 eV on average (about 80%). These checks, and any counts of repeated searches, are from calculations in our DFT code, another code. The quickest 26 of 28 steps that were searched afresh in both codes had the same sort of outcome, though in one a search found only a part of the path. Their r²SCAN+rVV10 barriers and other energies differed by a mean 0.018 eV (under 2%), and by at most 0.05 eV but for two reaction energies (0.13 and 0.28 eV), whose searches probably found different products. The other 2 weren't compared. RPBE has no dispersion term, so can put a state that dispersion binds, as it does a large adsorbed molecule, far too high. The methods' agreement is therefore also counted without it. A value “on a cluster” is a hybrid's on the slab, corrected to the named method on a cluster that is cut from it, and so isn't independent of that hybrid's."}, {"for": ["HF", "H₂O"], "about": "Plane-wave PAW DFT on slabs in VASP 6.6.1, with no zero-point terms. A learned potential proposed the structures, r²SCAN+rVV10 converged them, and any other method is a single point on those. Where 17 saddles from the same search were set against experiments, mostly for small molecules on silicon and metals, r²SCAN+rVV10's energy from the gas was off by 0.38 eV on average (70% of their mean size), and too low in 16. Against seven measured activation energies of eliminations from silanes, halodisilanes and germanes in the gas, r²SCAN+rVV10 with zero-point terms was off by 0.18 eV on average (8%), and missed our mark on the changes between like reactions (0.28 eV off, or about 100% of their mean size). On those molecules ωB97M-V (7%) and CCSD(T) (5%) met our marks. The highest step of one atom's removal didn't predict the measured activation energies of eight whole etches of Si and SiO₂, and missed our mark. Three of those, all by halogens or their atoms, had a stage for which no path to a stable product was found, and the other five were off by 0.8 eV on average (about 80%). These checks, and any counts of repeated searches, are from calculations in our DFT code, another code. The quickest 26 of 28 steps that were searched afresh in both codes had the same sort of outcome, though in one a search found only a part of the path. Their r²SCAN+rVV10 barriers and other energies differed by a mean 0.018 eV (under 2%), and by at most 0.05 eV but for two reaction energies (0.13 and 0.28 eV), whose searches probably found different products. The other 2 weren't compared. RPBE has no dispersion term, so can put a state that dispersion binds, as it does a large adsorbed molecule, far too high. The methods' agreement is therefore also counted without it."}], "members": [{"member": "HBr", "note": "Its own record lists a doubt. In its adsorbed complex a proton is shared or has passed to a base.", "r²SCAN+rVV10": -1.1, "HSE06-D3(BJ)": -1.15, "rev-vdW-DF2": -1.03, "RPBE": -0.21, "ωB97M-V on a cluster": -1.24}, {"member": "HCl", "note": "Its own record lists a doubt. In its adsorbed complex a proton is shared or has passed to a base.", "r²SCAN+rVV10": -1.1, "HSE06-D3(BJ)": -1.08, "rev-vdW-DF2": -1.02, "RPBE": -0.25, "ωB97M-V on a cluster": -1.22}, {"member": "HF", "note": "It's to the lowest product found. The path's own is -1.50 eV in r²SCAN+rVV10.", "r²SCAN+rVV10": -1.57, "HSE06-D3(BJ)": -1.38, "rev-vdW-DF2": -1.4, "RPBE": -0.84}, {"member": "H₂O", "r²SCAN+rVV10": -1.05, "HSE06-D3(BJ)": -0.9, "rev-vdW-DF2": -0.9, "RPBE": -0.25}], "agreement": {"margin": 0.03, "all methods but RPBE and ωB97M-V on a cluster": {"on_each_member's_sign": {"agree": 4, "disagree": 0}, "on_each_pair's_order": {"agree": 5, "disagree": 0, "too_close_to_tell": 1}}, "all methods": {"on_each_member's_sign": {"agree": 4, "disagree": 0}, "on_each_pair's_order": {"agree": 3, "disagree": 2, "too_close_to_tell": 1}}, "HSE06-D3(BJ) against r²SCAN+rVV10": {"on_each_member's_sign": {"agree": 4, "disagree": 0}, "on_each_pair's_order": {"agree": 5, "disagree": 0, "too_close_to_tell": 1}, "mean_difference": 0.0775, "mean_absolute_difference_as_percent_of_the_mean_size": 8.5, "mean_absolute_difference_in_changes_between_members_as_percent_of_their_mean_size": 54.5}, "rev-vdW-DF2 against r²SCAN+rVV10": {"on_each_member's_sign": {"agree": 4, "disagree": 0}, "on_each_pair's_order": {"agree": 5, "disagree": 0, "too_close_to_tell": 1}, "mean_difference": 0.118, "mean_absolute_difference_as_percent_of_the_mean_size": 9.8, "mean_absolute_difference_in_changes_between_members_as_percent_of_their_mean_size": 23.7}, "RPBE against r²SCAN+rVV10": {"on_each_member's_sign": {"agree": 4, "disagree": 0}, "on_each_pair's_order": {"agree": 3, "disagree": 1, "too_close_to_tell": 2}, "mean_difference": 0.818, "mean_absolute_difference_as_percent_of_the_mean_size": 67.8, "mean_absolute_difference_in_changes_between_members_as_percent_of_their_mean_size": 34.0}, "ωB97M-V on a cluster against r²SCAN+rVV10": {"on_each_member's_sign": {"agree": 2, "disagree": 0}, "on_each_pair's_order": {"agree": 0, "disagree": 0, "too_close_to_tell": 1}, "mean_difference": -0.13, "mean_absolute_difference_as_percent_of_the_mean_size": 11.8, "mean_absolute_difference_in_changes_between_members_as_percent_of_their_mean_size": null}}}]}